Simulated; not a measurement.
{"formula": "MoN", "space_group": "P6_3mc", "property": "core-level shift in X-ray photoemission", "of": {"line": "Mo 3d", "reference": "molybdenum, in space group 229"}, "method": {"name": "r²SCAN without spin–orbit coupling, with a core electron lifted to the Fermi level on one atom in a supercell of 96 atoms, and the valence electrons relaxed (ΔSCF). Our own script subtracts the reference crystal's result", "program": "VASP 6.6.1", "known_error": "In our tests on 43 lines of metals it missed the measured shifts by 0.3 eV on average, and Pd's and Pt's in intermetallics were about 0.6 too high."}, "notes": ["The sites of Mo are numbered as the structure lists them, and a value without a site is the mean over its atoms.", "A positive shift is a higher binding energy than the reference's. The initial-state part is from the level's depth in the ground state, and the screening part is positive where the hole is screened less well than in the reference. Satellites, vibrations and surfaces are left out.", "The level's depth is from the crystal's own cell, and the screening part from two runs of the supercell with the same settings, with the hole and without. There the hole's atom is a species of its own, and the others may have softer PAW files.", "The reference was calculated at its measured structure."], "structure": {"cell": {"a": 5.737, "c": 5.638}, "sites": [["Mo", "2a", 0, 0, 0], ["Mo", "6c", 0.4858, 0.5142, 0.0066], ["N", "2b", "1/3", "2/3", 0.7313], ["N", "6c", 0.1665, 0.8335, 0.263]], "relaxed_in": "r²SCAN", "starting_structure": "a measured one from the Crystallography Open Database"}, "values": {"binding_energy_from_the_fermi_level_eV": 228.5, "binding_energy_shift_eV": 0.6, "initial_state_part_eV": 0.72, "screening_part_eV": -0.12, "binding_energy_from_the_fermi_level_by_site_eV": {"Mo1": 228.44, "Mo2": 228.52}, "binding_energy_shift_by_site_eV": {"Mo1": 0.54, "Mo2": 0.62}, "initial_state_part_by_site_eV": {"Mo1": 0.68, "Mo2": 0.73}, "screening_part_by_site_eV": {"Mo1": -0.14, "Mo2": -0.11}, "counted_from": "the Fermi level", "reference_counted_from": "the Fermi level"}, "ground_state": {"method": "r²SCAN", "program": "our DFT code", "energy_above_hull_meV_per_atom": 33, "magnetic_order": "none"}, "run_times": {"this_property": ["VASP, r²SCAN ground state with its core levels, 2 runs: 26 s (1 atom, 24×24×24 k-mesh) and 3.3 min (16 atoms, 9×9×9 k-mesh) on 16 vCPUs (AMD EPYC).", "VASP, r²SCAN ΔSCF core-level binding energy from a ground state and a core-hole run, 3 runs: from 4.3 min (27 atoms, 4×4×4 k-mesh) to 57 min (96 atoms, 48 k-points) on 16 vCPUs (AMD EPYC), summing to 98 min.", "Together these used 27 vCPU-hours.", "Its runs, timed or not, include those on its reference."]}}